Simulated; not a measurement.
{"formula": "Y2MgFe", "space_group": "P4/mmm", "property": "Bader charges", "method": {"name": "r²SCAN, with Bader's analysis of the density", "program": "our DFT code", "known_error": "In our tests on over 100 crystals, our DFT code's and VASP's mean charges of an element differed by 0.01 e in the median, and by about 0.3 e at most, in perchlorates, where our DFT code's match a calculation with all the electrons."}, "notes": ["A Bader charge is not an oxidation state: in a salt it's usually smaller, and in an alloy it also counts how the atoms share the space.", "Our own script averages the atoms' charges, and gives any maximum of the density on a bond between two like atoms of a non-metal or metalloid to those atoms.", "Electrons between the atoms, as in an electride, count as an atom's unless the density has a maximum there.", "The remaining notes are on the crystal's structure and ground state.", "r²SCAN puts the magnetic metals Cr, Fe and Co too low in energy beside many of their compounds, so one that has been made can seem unstable, most of all where that element is among its competing phases.", "r²SCAN can give a metal moments that are too large, or that the real one lacks, and can choose the wrong order."], "structure": {"cell": {"a": 3.519, "c": 7.947}, "sites": [["Y", "2g", 0, 0, 0.2908], ["Mg", "1c", 0.5, 0.5, 0], ["Fe", "1d", 0.5, 0.5, 0.5]], "relaxed_in": "r²SCAN", "starting_structure": "a calculated one from the Alexandria database"}, "values": {"mean_charges_e": {"Y": 1.19, "Mg": -0.52, "Fe": -1.87}, "mean_basin_volumes_Å3": {"Y": 20.0, "Mg": 29.0, "Fe": 29.4}}, "ground_state": {"method": "r²SCAN", "program": "our DFT code", "energy_above_hull_meV_per_atom": 122, "magnetic_order": "ferromagnetic"}, "run_times": {"this_property": ["Our DFT code, r²SCAN single point with Bader charges (4 atoms, 2,028 k-points, spin-polarised): 99 s on 4 vCPUs (Intel Xeon)."]}}